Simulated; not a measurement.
{"formula": "KNaGeO3", "space_group": "Pna2_1", "property": "surface energy and band edges", "of": {"face": "(1 1 0)", "termination": "Na, with KO at 0.94 Å beneath it as cut"}, "method": {"name": "r²SCAN on a slab, with HSE06 for the band edges that are marked so", "program": "dft", "known_error": "In our tests on ten faces, ionisation energies were on average 0.4 eV off in HSE06 and 0.8 in r²SCAN, and up to 1.1 and 1.7 too low (MgO), and seven faces' affinities 0.3 and 0.4 eV off on average, and up to 0.9 and 1.2; the surface energy is untested."}, "notes": ["The band edges are the crystal's own, and leave out the face's states in the gap.", "The cut isn't flat, but goes round some atoms.", "The cut breaks 13.2 K–O (2.79 to 3.13 Å) and 13.2 Na–O (2.35 to 2.53 Å) bonds per nm², for the two new faces together.", "The slab is bare and stoichiometric. A learned potential (PET-OMat) chose its cut and starting positions, from which r²SCAN relaxed it, with its middle held. A reconstruction may have been missed.", "The remaining notes are on the crystal's structure and ground state.", "The gap in r²SCAN is typically 20 to 30% too narrow, by our tests."], "caution": "Some of these results are doubtful; see the notes after them.", "structure": {"cell": {"a": 6.89, "b": 10.643, "c": 4.765}, "sites": [["K", "4a", 0.1153, 0.2351, 0], ["Na", "4a", 0.1221, 0.9175, 0.0165], ["Ge", "4a", 0.1296, 0.5501, 0.9772], ["O", "4a", 0.0839, 0.531, 0.6031], ["O", "4a", 0.1341, 0.7078, 0.0444], ["O", "4a", 0.1633, 0.9614, 0.5352]], "relaxed_in": "r²SCAN", "starting_structure": "a calculated one from the Materials Project", "slab": {"atoms": 72, "thickness_A": 17.4, "surface_cell": {"a": 4.76, "b": 12.68, "gamma": 90.0}}}, "values": {"surface_energy_J_per_m2": 0.63, "ionisation_energy_eV": 4.42, "electron_affinity_eV": 0.5, "ionisation_energy_hse06_eV": 5.23, "electron_affinity_hse06_eV": 0.22, "gap_at_face_eV": 3.63, "empty_surface_states_below_conduction_bottom_eV": 0.3, "tensile_surface_stress_averaged_over_directions_N_per_m": 0.3, "outer_atoms_move_out_from_slab_middle_A": {"Na": -0.23}}, "ground_state": {"method": "r²SCAN", "program": "dft", "energy_above_hull_meV_per_atom": 0, "magnetic_order": "none"}, "notes_on_the_results": {"notes": ["The lowest of the face's empty states lies only 0.80 eV under the vacuum level, and so may reach well outside the face.", "Another cut of this face gives 0.65 J/m²."]}, "run_times": {"this_property": ["The learned potential PET-OMat, first guess at the structure, which DFT may not use (24 atoms): 9 s on 4 vCPUs (AMD EPYC).", "The learned potential PET-OMat, screening and relaxations of candidate slabs, 3 runs (at most 128 atoms): from 3.2 min (1 face) to 12 min (15 faces) on 16 vCPUs, summing to 19 min.", "r²SCAN relaxation in a fixed cell, 8 runs (cell with vacuum): from 19 s (24 atoms, 12 k-points, 9 steps) to 55 s (72 atoms, 8 k-points, 6 steps) on 16 vCPUs (AMD EPYC), summing to 4.4 min.", "r²SCAN single point, 7 runs: from 13 s (24 atoms, 45 k-points) to 21 s (48 atoms, 3 k-points, cell with vacuum) on 4 vCPUs (AMD EPYC), summing to 2.0 min.", "r²SCAN single point, 8 runs (cell with vacuum): from 11 s (48 atoms, 6 k-points) to 33 s (72 atoms, 10 k-points) on 16 vCPUs (AMD EPYC), summing to 3.0 min.", "r²SCAN single point with band energies, 4 runs (cell with vacuum): from 48 s (48 atoms, 15 k-points, bands at 29 k-points) to 84 s (72 atoms, 10 k-points, bands at 22 k-points) on 16 vCPUs (AMD EPYC), summing to 4.6 min.", "r²SCAN single point with band energies, 2 runs (24 atoms, bands at 1 k-point): 9 s (16 k-points) and 11 s (30 k-points) on 4 vCPUs (AMD EPYC).", "HSE06 single point, 5 runs: from 22 s (24 atoms, 16 k-points) to 99 s (48 atoms, 6 k-points, cell with vacuum) on 16 vCPUs (AMD EPYC), summing to 4.5 min.", "Together these used 9.5 vCPU-hours.", "These runs were for 4 cuts of its faces together."]}}